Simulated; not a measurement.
{"formula": "TaV5Mo4", "space_group": "P4/mmm", "property": "relaxed structure and formation energy", "method": {"name": "r²SCAN", "program": "dft", "known_error": "On alloys and other crystals with few anions or none in our tests, it missed measured formation enthalpies by 0.05 eV per atom and volumes by 1.5% on average. Its competing phases and elements may have used any of our builds. Put on one zero, their energies agreed within 0.13 meV per atom in nine of ten, but about one magnetic run in fifty ended in another state."}, "notes": ["A learned potential took the relaxation's first steps, and DFT finished it. No distortion of lower symmetry was looked for, except any that an order of spins or orbitals brings, so the crystal may be unstable against one.", "The values with spin–orbit coupling rest on a further run, with no atom moved. All the others leave it out.", "The hull is built from a list of measured and predicted phases of these elements, in the same method. Most of those were relaxed by a learned potential and then loosely by DFT, which in a few left the potential's cell as it was.", "In our tests the cohesive energies of 22 transition metals missed by 0.4 eV per atom on average, and a compound carries its elements' errors in proportion.", "The states at the Fermi level are averaged over about 0.1 eV.", "A label such as V1 counts that element's sites, in the structure's order.", "The formation energy is relative to bcc Ta, bcc V and bcc Mo.", "Our list of phases has no other structure of this formula, so none was compared."], "structure": {"cell": {"a": 3.069, "c": 15.456}, "sites": [["Ta", "1a", 0, 0, 0], ["V", "1d", 0.5, 0.5, 0.5], ["V", "2h", 0.5, 0.5, 0.1083], ["V", "2h", 0.5, 0.5, 0.3033], ["Mo", "2g", 0, 0, 0.203], ["Mo", "2g", 0, 0, 0.4014]], "relaxed_in": "r²SCAN", "before_relaxation": {"source": "a calculated one from the Alexandria database", "space_group": "P4/mmm", "cell": {"a": 3.086, "c": 15.533}, "sites": [["Ta", "1a", 0, 0, 0], ["V", "1d", 0.5, 0.5, 0.5], ["V", "2h", 0.5, 0.5, 0.1075], ["V", "2h", 0.5, 0.5, 0.3032], ["Mo", "2g", 0, 0, 0.2028], ["Mo", "2g", 0, 0, 0.4013]]}}, "values": {"formation_energy_eV_per_atom": -0.102, "energy_above_hull_meV_per_atom": 43, "cohesive_energy_eV_per_atom": 5.49, "band_gap_eV": 0.0, "states_at_fermi_level_per_eV_per_atom": 0.94, "unenhanced_sommerfeld_coefficient_mJ_per_K2_per_mol_of_atoms": 2.21, "density_g_per_cm3": 9.35, "volume_Å3_per_atom": 14.56, "magnetic_order": "none", "formation_energy_with_spin_orbit_eV_per_atom": -0.104, "band_gap_with_spin_orbit_eV": 0.0, "states_at_fermi_level_with_spin_orbit_per_eV_per_atom": 0.94, "dimensions_of_bonding": 3, "is_polar": false, "nearest_neighbours_Å": {"V–Mo": 2.62, "Ta–V": 2.74}, "neighbours": {"Ta": "8 V at 2.74 Å, 4 Ta at 3.07 Å and 2 Mo at 3.14 Å", "V1": "8 Mo at 2.65 Å and 6 V (2 at 3.04 and 4 at 3.07 Å)", "V2": "4 Mo at 2.62 Å, 4 Ta at 2.74 Å and 6 V (1 at 3.01, 4 at 3.07 and 1 at 3.35 Å)", "V3": "8 Mo (4 at 2.65 and 4 at 2.67 Å) and 6 V (1 at 3.01, 1 at 3.04 and 4 at 3.07 Å)", "Mo1": "8 V (4 at 2.62 and 4 at 2.67 Å), 5 Mo at 3.07 Å and 1 Ta at 3.14 Å", "Mo2": "8 V at 2.65 Å and 6 Mo (1 at 3.05 and 5 at 3.07 Å)"}, "lowest_mixture_of_other_formulas": [{"formula": "VMo", "space_group": "Pm-3m", "share_of_atoms": 0.7, "formation_energy_eV_per_atom": -0.13, "structure_is_from": "OQMD"}, {"formula": "Ta2V3Mo", "space_group": "R-3m", "share_of_atoms": 0.3, "formation_energy_eV_per_atom": -0.18, "structure_is_from": "Alexandria"}], "energy_above_that_mixture_meV_per_atom": 43}, "notes_on_the_results": {"notes": ["No lower state came from starting with parallel or opposed spins. The first, coarse run had moments, which died in the relaxation."]}, "run_times": {"relaxation_and_ground_state": ["The learned potential PET-OMat, first guess at the structure, which DFT may not use (10 atoms): 9 s on 4 vCPUs (AMD EPYC).", "r²SCAN single point, 11 runs (10 atoms): from 11 s (256 k-points, light settings) to 28 s (256 k-points, spin-polarised, light settings) on 4 vCPUs (AMD EPYC), summing to 3.4 min.", "r²SCAN single point, 6 runs (20 atoms, 128 k-points, spin-polarised, light settings): 10 to 19 s each on 16 vCPUs (AMD EPYC), summing to 87 s.", "r²SCAN relaxation, 3 runs (10 atoms): from 12 s (576 k-points, 4 steps) to 17 s (288 k-points, spin-polarised, 5 steps) on 16 vCPUs (AMD EPYC), summing to 44 s.", "r²SCAN single point with band energies (10 atoms, 324 k-points, bands at 162 k-points): 9 s on 16 vCPUs (AMD EPYC).", "r²SCAN single point with density of states (10 atoms, 162 k-points, 1,296-point k-mesh for the density of states): 24 s on 4 vCPUs (AMD EPYC).", "r²SCAN+SOC single point with density of states (10 atoms, 162 k-points, 1,296-point k-mesh for the density of states): 24 s on 16 vCPUs (AMD EPYC).", "Together these used 60 vCPU-minutes."]}}